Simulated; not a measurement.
{"formula": "FePd3Cu2", "space_group": "Cmmm", "property": "orbital make-up of the electronic states", "method": {"name": "r²SCAN, with Löwdin's projections of the states", "program": "our DFT code", "known_error": "In our tests on 61 crystals, our DFT code and VASP agreed within 0.05 eV on a centre and 1 point on a share nine times in ten, but another choice of orbitals often changes a share by 10 to 60% of itself, and typically moves a centre by 0.1 eV, or by 0.3 for an early metal's d and 0.7 for a metal's p."}, "notes": ["Our DFT code projects the states on free atoms' orbitals, made orthogonal by Löwdin's method, and our own script averages over energy, so counts and shares are approximate.", "A shell's centre is the mean energy of the middle 80% of its filled states, over all its element's atoms, and its marks are the means around their 10% and 90% points. Its count includes its share of the bonds, so a formally empty shell has one too.", "Energies are from the Fermi level, and states are counted down to −12 eV. A shell may have gaps between its marks, so its centre is a mean and needn't be a level. Weight in a distant band can pull a mark far out, and the centre too.", "Densities of states are of both spins, and are converged to about 5%, except beside narrow peaks and in dips. Those at the Fermi level are averaged over about 0.1 eV, so beside a steep edge they take in its tail.", "The rest of the states lies in shells that aren't named, such as most elements' outer s, or in no orbital, as between the atoms. Most metals' empty p shells aren't projected on, so their neighbours' counts and shares take in part of that weight.", "The remaining notes are on the crystal's structure and ground state.", "r²SCAN puts the magnetic metals Cr, Fe and Co too low in energy beside many of their compounds, so one that has been made can seem unstable, most of all where that element is among its competing phases.", "r²SCAN can give a metal moments that are too large, or that the real one lacks, and can choose the wrong order."], "values": {"filled_shells": {"Fe 3d": {"electrons_per_atom": 6.4, "centre_eV": -3.98, "lower_mark_eV": -5.6, "upper_mark_eV": -1.3}, "Pd 4d": {"electrons_per_atom": 9.4, "centre_eV": -3.21, "lower_mark_eV": -5.2, "upper_mark_eV": -1.2}, "Cu 3d": {"electrons_per_atom": 9.8, "centre_eV": -2.27, "lower_mark_eV": -4.1, "upper_mark_eV": -1.2}}, "states_at_the_fermi_level_per_eV_per_atom": 0.47, "mean_states_per_eV_per_atom_in_ranges_from_the_fermi_level": {"−1.5 to 0 eV": 1.15, "−0.3 to 0 eV": 0.36, "0 to 0.3 eV": 0.43, "0 to 1.5 eV": 0.61}, "shares_at_the_fermi_level_percent": {"Fe 3d": 38, "Pd 4d": 27, "Cu 3d": 10, "the rest": 25}, "states_at_the_fermi_level_per_eV_per_atom_of_its_element": {"Fe 3d": 1.08, "Pd 4d": 0.25, "Cu 3d": 0.14}}, "structure": {"cell": {"a": 4.27, "b": 12.807, "c": 5.897}, "sites": [["Fe", "4i", 0, 0.1626, 0], ["Pd", "4k", 0, 0, 0.2529], ["Pd", "8n", 0, 0.3317, 0.2474], ["Cu", "2b", 0.5, 0, 0], ["Cu", "2c", 0.5, 0, 0.5], ["Cu", "4j", 0, 0.1671, 0.5]], "relaxed_in": "r²SCAN", "starting_structure": "a guess, made by putting other elements into another crystal's structure, and relaxing or resizing it with learned potentials"}, "ground_state": {"method": "r²SCAN", "program": "our DFT code", "energy_above_hull_meV_per_atom": 6, "magnetic_order": "ferromagnetic"}, "notes_on_the_results": {"notes": ["Within 1.5 eV of the Fermi level the density of states, per eV and atom and averaged over about 0.1 eV, is highest (2.46) at the lower end of that range. Within 1.5 eV of the Fermi level it is lowest (0.28) at −0.25 eV."]}, "run_times": {"this_property": ["Our DFT code, r²SCAN single point with density of states (12 atoms, 486 k-points, 2,816-point k-mesh for the density of states, spin-polarised): 1.9 min on 16 vCPUs (AMD EPYC)."]}}